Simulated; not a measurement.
{"material": "amorphous SiO₂/largely crystalline HfO₂ with an oxide layer of 50% B and 50% La", "family": "dipole layers between amorphous silica and largely crystalline hafnia", "design": {"dopant": "B", "codopant": "La", "share": 50}, "added_cations_1e14_per_cm2": {"B": 3.63, "La": 3.63}, "method": "Learned potentials made this structure. NEP89 quenched the two films, and PET-MAD relaxed them, and then, with every mass set to 25 u, melted the middle of the stack at 5000 K, held it at 3200 K for 4.5 ps, cooled it to 1400 K in 9 ps and then to 100 K, and relaxed it. r²SCAN at 500 eV (PAW, Γ point, dipole correction) then relaxed it for up to 12 steps, towards 0.12 eV/Å. Atoms tagged 0 stayed where the potentials put them, and those tagged 2 moved as one body. The undoped stacks' and crystalline oxides' values were calculated beforehand in the DFT code, with the same PAW files. A threshold shift is the vacuum step of a blank, which is the same stack with a layer of HfO₂, less this stack's.", "check_against_measurements": "This method missed its check: for six elements, differences between mean shifts were 0.32 V off, where 0.25 was allowed and predicting no change gives 0.44. That supports a large change's direction, and not its size. The other quantities are unchecked.", "limits": "There is no silicon channel, gate metal or fixed charge, and the layer was put at the interface by hand. The potentials have no explicit long-range electrostatics. PET-MAD's energies favour large dipoles more than r²SCAN's do, so it probably exaggerates differences between layers. The slab's free faces can set its gap. The melt's height is fixed by an assumed volume for each oxide, which the added thickness mostly repeats.", "note": "This is one small glass. Its step scatters from glass to glass by 0.6 to 1.2 V, depending on the layer, so only the mean of many is a prediction. A state's shares are as the DFT code divides it among the atoms, and another division would give other shares.", "zero_of_the_shifts": "The blank only adds HfO₂ to HfO₂, which should shift nothing, yet its vacuum step lies 0.26 ± 0.05 V from that of the stack with no layer, for an unknown cause. So the zero of these shifts is unsure by about that much, and those from the blank were mostly more negative than the measured ones.", "threshold_shift_of_all_cells_V": {"mean": -0.439, "standard_error": 0.071, "cells": 127, "mean_from_the_stack_with_no_layer": -0.179}, "r2SCAN": {"vacuum_step_hafnia_less_silica_eV": -2.136, "slab_gap_eV": 4.089, "highest_filled_state_shares": {"Si": 0.0, "O": 0.94, "Hf": 0.02, "B": 0.02, "La": 0.02}, "lowest_empty_state_shares": {"Si": 0.0, "O": 0.4, "Hf": 0.6, "B": 0.0, "La": 0.0}, "threshold_shift_V": 0.718, "largest_force_left_eV_per_angstrom": 0.103, "dopants": {"B": {"effective_coordination_number": 2.94, "oxygen_bond_angstrom": 1.373, "share_of_its_oxygens_on_Si": 0.09, "share_of_its_oxygens_on_Hf": 0.64}, "La": {"effective_coordination_number": 4.75, "oxygen_bond_angstrom": 2.398, "share_of_its_oxygens_on_Si": 0.53, "share_of_its_oxygens_on_Hf": 0.41}}, "Si_O_Si_bridges": 43, "oxygens_on_one_Si": 10, "O_O_bonds": 0}, "structure_from_the_learned_potentials": {"cell_angstrom": [10.5, 10.5, 29.0], "elements": "Si O O Si Si Si Si O O Si Si O Si O O O O O O Si O O Si O O O O Si O Si O Si O O O O O O Si O O O Si O Si O Si Si O Si O Si Si O O Si O O O O O O O Si O Si O O O O O O O O O Hf Hf Hf O O O Hf O Hf O Hf O Hf Hf Hf O O O Hf O O Hf Hf O O Hf Hf O O O Hf O O Hf O O Hf O O O O O Hf Hf O O Hf O O Hf O O Hf Hf O O O O O O O O O O O Hf O O O B O O La O La O O La B O La O O O B B O O O", "tags": "00011000001101010111011001100101111101110100111110001101111001001010101012121222221222212211211211212121112211121121212211221222211121121121112211111111111111111111", "positions_angstrom": [[0.76, 0.581, 5.868], [4.452, 4.374, 8.034], [8.65, 3.185, 6.757], [3.314, 3.743, 12.129], [9.506, 3.808, 10.458], [4.683, 7.5, 6.567], [5.706, 1.906, 5.96], [0.191, 9.733, 6.574], [2.17, 0.05, 5.215], [8.631, 1.666, 6.168], [7.027, 7.168, 10.868], [6.016, 6.029, 11.446], [9.533, 9.768, 7.717], [9.014, 3.329, 15.677], [4.379, 6.017, 5.954], [9.267, 2.192, 10.72], [1.183, 1.844, 6.793], [1.985, 0.281, 10.426], [0.364, 4.387, 11.134], [8.442, 1.383, 11.906], [5.341, 3.475, 5.696], [5.688, 10.142, 9.295], [5.651, 5.497, 12.924], [3.704, 10.429, 7.47], [3.813, 7.754, 7.923], [4.418, 10.396, 11.583], [0.882, 6.627, 12.81], [9.352, 4.511, 7.361], [2.787, 3.875, 6.057], [9.182, 7.072, 16.706], [4.206, 8.718, 5.577], [8.286, 4.188, 12.919], [10.142, 9.995, 9.231], [4.685, 4.189, 12.863], [7.43, 9.662, 14.424], [7.055, 0.698, 11.336], [7.197, 1.58, 5.417], [6.322, 8.606, 11.272], [3.141, 4.474, 9.057], [8.263, 4.437, 11.308], [8.646, 0.603, 7.41], [3.464, 4.28, 10.614], [1.56, 3.396, 7.004], [2.054, 3.38, 8.55], [2.858, 7.409, 9.164], [0.507, 4.628, 16.363], [0.648, 5.058, 12.603], [3.329, 0.983, 10.951], [1.615, 8.447, 9.118], [7.62, 7.162, 7.716], [9.89, 1.242, 5.174], [4.726, 0.668, 8.5], [5.924, 10.103, 10.906], [3.113, 2.13, 12.057], [8.622, 8.436, 7.713], [0.938, 9.546, 10.111], [7.156, 6.933, 9.259], [4.031, 1.592, 9.627], [2.074, 4.341, 12.99], [9.582, 4.357, 8.957], [0.354, 4.46, 6.725], [0.72, 8.966, 11.595], [4.675, 0.869, 5.24], [4.265, 4.461, 6.409], [9.273, 0.356, 12.813], [3.661, 10.243, 5.845], [2.376, 5.887, 8.877], [8.454, 5.859, 7.132], [3.534, 7.507, 10.612], [5.608, 1.663, 7.577], [8.06, 2.555, 13.059], [6.298, 7.531, 6.829], [9.598, 8.115, 15.618], [6.57, 1.527, 23.823], [1.823, 8.622, 16.936], [5.132, 1.526, 22.297], [4.914, 1.114, 16.606], [10.387, 5.021, 22.293], [6.244, 10.275, 22.01], [9.015, 5.02, 23.761], [3.718, 6.781, 21.818], [10.382, 1.525, 22.294], [10.291, 6.864, 18.016], [5.129, 8.527, 22.303], [3.716, 10.279, 21.815], [7.717, 10.274, 23.395], [8.976, 3.266, 21.81], [3.869, 6.785, 19.624], [7.72, 6.774, 23.396], [7.72, 3.271, 23.393], [10.013, 10.281, 18.268], [4.912, 6.718, 13.706], [3.759, 8.531, 23.775], [0.926, 8.832, 18.658], [2.995, 1.293, 16.084], [8.97, 6.776, 21.811], [3.739, 10.149, 19.725], [8.492, 10.479, 19.614], [1.318, 8.526, 23.822], [4.768, 10.134, 17.995], [2.467, 6.776, 23.4], [8.66, 3.314, 19.816], [6.253, 3.274, 22.002], [10.104, 1.525, 20.158], [7.526, 1.745, 19.651], [3.875, 3.292, 19.504], [1.004, 3.273, 22.002], [6.576, 5.022, 23.823], [0.618, 1.564, 18.309], [2.926, 7.837, 15.043], [4.785, 7.199, 17.869], [2.469, 3.273, 23.396], [1.874, 9.981, 14.976], [5.158, 5.168, 15.955], [0.996, 6.775, 22.009], [5.053, 8.555, 20.11], [0.994, 10.277, 22.009], [8.78, 6.811, 19.67], [2.465, 10.277, 23.399], [9.011, 8.526, 23.766], [7.624, 8.548, 19.86], [6.347, 8.65, 18.21], [3.76, 1.526, 23.772], [3.725, 3.272, 21.814], [0.801, 4.82, 18.336], [6.245, 6.776, 22.012], [1.323, 5.023, 23.822], [10.381, 8.526, 22.295], [5.136, 5.023, 22.299], [7.735, 5.021, 19.286], [7.423, 10.242, 17.858], [10.182, 8.356, 20.185], [8.966, 10.276, 21.808], [1.944, 3.081, 18.841], [4.504, 1.502, 20.182], [6.571, 8.525, 23.826], [2.531, 8.362, 19.755], [1.985, 0.197, 18.924], [1.318, 1.529, 23.824], [4.834, 2.863, 17.859], [4.668, 6.983, 15.765], [9.857, 3.205, 18.219], [3.764, 5.024, 23.768], [9.01, 1.52, 23.768], [1.836, 0.684, 15.752], [5.219, 10.232, 15.166], [8.419, 7.215, 11.65], [2.805, 8.054, 12.579], [6.213, 8.268, 15.962], [8.614, 1.062, 15.234], [7.901, 7.283, 17.726], [2.52, 5.642, 18.762], [6.811, 4.109, 16.865], [9.711, 4.444, 15.961], [9.774, 4.644, 13.448], [9.457, 8.422, 13.163], [4.803, 5.0, 20.138], [6.599, 1.999, 15.973], [0.64, 1.154, 16.246], [2.186, 8.809, 15.666], [6.312, 9.418, 15.115], [8.854, 5.573, 16.126], [7.065, 4.983, 13.632], [10.219, 5.108, 20.108]]}, "structure_after_r2SCAN": {"cell_angstrom": [10.5, 10.5, 29.0], "elements": "Si O O Si Si Si Si O O Si Si O Si O O O O O O Si O O Si O O O O Si O Si O Si O O O O O O Si O O O Si O Si O Si Si O Si O Si Si O O Si O O O O O O O Si O Si O O O O O O O O O Hf Hf Hf O O O Hf O Hf O Hf O Hf Hf Hf O O O Hf O O Hf Hf O O Hf Hf O O O Hf O O Hf O O Hf O O O O O Hf Hf O O Hf O O Hf O O Hf Hf O O O O O O O O O O O Hf O O O B O O La O La O O La B O La O O O B B O O O", "tags": "00011000001101010111011001100101111101110100111110001101111001001010101012121222221222212211211211212121112211121121212211221222211121121121112211111111111111111111", "positions_angstrom": [[0.76, 0.581, 5.868], [4.452, 4.374, 8.034], [8.65, 3.185, 6.757], [3.304, 3.654, 12.117], [9.534, 3.744, 10.428], [4.683, 7.5, 6.567], [5.706, 1.906, 5.96], [0.191, 9.733, 6.574], [2.17, 0.05, 5.215], [8.631, 1.666, 6.168], [7.014, 7.079, 10.837], [5.989, 5.931, 11.37], [9.533, 9.768, 7.717], [8.9, 3.042, 15.558], [4.379, 6.017, 5.954], [9.33, 2.118, 10.689], [1.183, 1.844, 6.793], [2.022, 0.162, 10.47], [0.38, 4.33, 11.123], [8.462, 1.3, 11.83], [5.341, 3.475, 5.696], [5.675, 10.103, 9.258], [5.65, 5.385, 12.848], [3.704, 10.429, 7.47], [3.813, 7.754, 7.923], [4.474, 10.352, 11.572], [0.852, 6.537, 12.813], [9.352, 4.511, 7.361], [2.787, 3.875, 6.057], [9.104, 6.752, 16.608], [4.206, 8.718, 5.577], [8.283, 4.076, 12.866], [10.152, 9.989, 9.227], [4.701, 4.066, 12.822], [7.368, 9.357, 14.379], [7.089, 0.63, 11.244], [7.197, 1.58, 5.417], [6.372, 8.544, 11.23], [3.149, 4.456, 9.061], [8.272, 4.34, 11.267], [8.646, 0.603, 7.41], [3.455, 4.218, 10.616], [1.56, 3.396, 7.004], [2.054, 3.38, 8.55], [2.862, 7.396, 9.155], [0.398, 4.307, 16.265], [0.647, 4.965, 12.604], [3.352, 0.908, 10.956], [1.594, 8.397, 9.08], [7.62, 7.162, 7.716], [9.89, 1.242, 5.174], [4.726, 0.668, 8.5], [5.949, 10.033, 10.856], [3.096, 2.042, 12.067], [8.622, 8.436, 7.713], [0.935, 9.481, 10.088], [7.15, 6.887, 9.237], [4.021, 1.562, 9.64], [2.078, 4.262, 12.994], [9.582, 4.357, 8.957], [0.354, 4.46, 6.725], [0.68, 8.858, 11.548], [4.675, 0.869, 5.24], [4.265, 4.461, 6.409], [9.237, 0.247, 12.769], [3.661, 10.243, 5.845], [2.39, 5.871, 8.907], [8.454, 5.859, 7.132], [3.529, 7.534, 10.605], [5.608, 1.663, 7.577], [8.028, 2.447, 12.982], [6.298, 7.531, 6.829], [9.564, 7.786, 15.532], [6.415, 1.16, 23.707], [1.694, 8.367, 16.848], [4.977, 1.159, 22.181], [4.787, 0.767, 16.464], [10.232, 4.654, 22.177], [6.089, 9.908, 21.894], [8.86, 4.653, 23.645], [3.563, 6.414, 21.702], [10.227, 1.158, 22.178], [10.195, 6.509, 17.922], [4.974, 8.16, 22.187], [3.561, 9.912, 21.699], [7.562, 9.907, 23.279], [8.821, 2.898, 21.694], [3.746, 6.417, 19.501], [7.565, 6.406, 23.28], [7.566, 2.903, 23.277], [9.868, 9.92, 18.164], [4.915, 6.606, 13.631], [3.604, 8.164, 23.659], [0.792, 8.48, 18.568], [2.876, 0.936, 15.904], [8.815, 6.408, 21.695], [3.608, 9.792, 19.601], [8.357, 10.112, 19.513], [1.163, 8.159, 23.706], [4.623, 9.798, 17.868], [2.312, 6.408, 23.284], [8.54, 2.946, 19.691], [6.098, 2.907, 21.886], [9.971, 1.17, 20.048], [7.398, 1.387, 19.577], [3.743, 2.944, 19.374], [0.848, 2.906, 21.886], [6.421, 4.655, 23.707], [0.49, 1.19, 18.192], [2.77, 7.466, 14.99], [4.676, 6.838, 17.764], [2.314, 2.906, 23.28], [1.741, 9.613, 14.82], [5.011, 4.858, 15.781], [0.841, 6.408, 21.893], [4.914, 8.2, 20.002], [0.839, 9.909, 21.893], [8.645, 6.451, 19.55], [2.31, 9.91, 23.283], [8.856, 8.158, 23.65], [7.478, 8.175, 19.761], [6.221, 8.307, 18.099], [3.605, 1.159, 23.656], [3.57, 2.905, 21.698], [0.686, 4.442, 18.227], [6.09, 6.409, 21.896], [1.168, 4.656, 23.706], [10.226, 8.159, 22.179], [4.981, 4.656, 22.183], [7.62, 4.66, 19.154], [7.265, 9.921, 17.792], [10.033, 8.006, 20.083], [8.812, 9.909, 21.692], [1.819, 2.696, 18.712], [4.354, 1.148, 20.066], [6.416, 8.158, 23.71], [2.406, 7.984, 19.627], [1.835, -0.161, 18.863], [1.163, 1.162, 23.708], [4.694, 2.507, 17.734], [4.546, 6.678, 15.658], [9.735, 2.829, 18.09], [3.609, 4.657, 23.652], [8.855, 1.153, 23.652], [1.712, 0.322, 15.607], [5.105, 9.862, 15.043], [8.395, 7.044, 11.633], [2.763, 8.033, 12.563], [6.125, 7.944, 15.892], [8.526, 0.814, 15.078], [7.823, 6.98, 17.62], [2.427, 5.226, 18.659], [6.666, 3.799, 16.701], [9.603, 4.15, 15.852], [9.769, 4.507, 13.432], [9.441, 8.262, 13.101], [4.684, 4.638, 20.034], [6.468, 1.669, 15.852], [0.524, 0.773, 16.128], [2.038, 8.462, 15.569], [6.231, 9.081, 15.03], [8.743, 5.263, 16.04], [7.06, 4.88, 13.571], [10.092, 4.733, 19.996]]}, "run_times": ["melt and quench of 2 cells with the learned potential PET-MAD, 64 runs (164 atoms): 2,577 to 6,967 s each on 4 vCPUs (AMD EPYC, Intel Xeon).", "r²SCAN relaxation, 128 runs (164 atoms): 108 to 1,309 s each on 16 vCPUs (AMD EPYC, Intel Xeon).", "HSE06 single point, 4 runs (164 atoms): 462 to 639 s each on 16 vCPUs (AMD EPYC)."]}